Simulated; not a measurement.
{"formula": "SrON", "space_group": "I4/mmm", "property": "random alloy", "of": {"alloy": "Sr(O1-xNx)2", "x": 0.5}, "method": {"name": "r²SCAN on a special quasirandom cell of 60 atoms, at 0 K and without the entropy of mixing", "program": "The DFT code, and icet 4.0 for the arrangement", "known_error": "We have no test on such alloys, and in our tests on eight alloys of two metals, the mixing energy missed the measured or fitted one by 17 meV per atom on average, and by 48 in Cu–Au."}, "notes": ["The formation energy is relative to fcc Sr (ferromagnetic in r²SCAN, unlike the real metal; the moments lower that metal by about 8 meV per Sr atom), O₂ molecules and N₂ molecules."], "caution": "Some of these results are doubtful; see the notes after them.", "values": {"mixing_energy_meV_per_atom": 129.3, "interaction_parameter_eV_per_shared_site": 0.776, "formation_energy_eV_per_atom": -1.242, "net_spin_moment_μB_per_atom": null, "mean_sizes_of_spin_moments_in_atomic_spheres_μB": {"N": 0.15}, "density_g_per_cm3": 4.33, "volume_Å3_per_atom": 15.04, "volume_above_vegards_law_percent": 2.5, "mean_nearest_neighbour_distances_Å": {"O–O": 1.5, "O–N": 1.42, "N–N": 1.19}}, "structure": {"cell": {"a": 3.768, "c": 6.361}, "sites": [["Sr", "2a", 0, 0, 0], [{"O": 0.5, "N": 0.5}, "4e", 0, 0, 0.397]], "relaxed_in": "r²SCAN", "starting_structure": "one between the relaxed SrO2 and SrN2, both begun in the structure of SrO2, which is a measured one from the Crystallography Open Database"}, "ground_state": {"method": "r²SCAN", "program": "dft", "energy_above_hull_meV_per_atom": 747}, "notes_on_the_results": {"notes": ["The cell has no gap in r²SCAN, so HSE06 wasn't run.", "By a learned potential, SrO2 would distort in this structure and gain 19 meV per atom. Its energy and volume leave that out, while the alloy's cell was free to distort, so the mixing energy may be too low, and the departure from Vegard's law may be the distortion's.", "Among measured and predicted phases the hull is of SrO (Fm-3m) and solid N2 (Pa-3), and lies 618 meV per atom below the end members in this structure, from which the mixing energy is taken.", "The mixing energy takes the end members on the cell's own k-points, and would be 129.3 meV per atom with them on their usual meshes. In our tests on small cells of metals, the k-points left errors of up to 4 meV per atom in the mixing energy.", "The cell's spins were started in the antiferromagnetic order that was found for SrN2. No other start was tried, so a lower state may exist, and a real alloy's spins may be disordered. The mixing energy is taken from each end member's own lowest state, which for SrO2 has no moments.", "Of its spins, 1 of the 5 on N ended reversed.", "The cell's net moment of 0.03 μB per atom doesn't count as a value, since it depends on how this one arrangement shares the atoms between the two directions of spin.", "Two N atoms in the cell lie only 1.18 Å apart, against 1.49 for the nearest two of O, so its values may be those of bonded pairs.", "The distances are means over each shared site's nearest atom.", "The structure is the supercell's average, in SrO2's symmetry, and the atoms lie up to 0.59 Å from its sites. A learned potential took the relaxation's first steps, and DFT finished it."]}, "run_times": {"this_property": ["r²SCAN single point, 2 runs (3 atoms): 4 s (200 k-points, spin-polarised) and 4 s (864 k-points) on 4 vCPUs (Intel Xeon 6975P-C).", "r²SCAN relaxation (3 atoms, 200 k-points, 6 steps): 3 s on 4 vCPUs (AMD EPYC 9R45).", "r²SCAN single point with band energies, 2 runs (3 atoms, 200 k-points): 4 s (bands at 10 k-points) and 5 s (bands at 114 k-points) on 4 vCPUs (AMD EPYC).", "The learned potential PET-MAD, first guess at the structure, which DFT may not use (3 atoms): 11 s on 4 vCPUs (AMD EPYC).", "r²SCAN single point, 22 runs: from 4 s (3 atoms, 200 k-points, spin-polarised) to 18 s (6 atoms, 500 k-points, spin-polarised, light settings) on 4 vCPUs (AMD EPYC), summing to 3.1 min.", "r²SCAN single point (60 atoms, 5×5×5 k-mesh, spin-polarised): 6.0 min on 16 vCPUs (AMD EPYC).", "r²SCAN relaxation, 7 runs: from 6 s (3 atoms, 7×7×7 k-mesh, 4 steps) to 13 s (3 atoms, 400 k-points, spin-polarised, 7 steps) on 4 vCPUs (AMD EPYC), summing to 72 s.", "r²SCAN relaxation, 4 runs (spin-polarised): from 7 s (6 atoms, 392 k-points, 6 steps) to 3.3 min (60 atoms, 48 k-points, 2 steps) on 16 vCPUs (AMD EPYC), summing to 3.9 min.", "r²SCAN single point with band energies, 2 runs (6 atoms, 968 k-points, spin-polarised): 7 s (bands at 235 k-points) and 14 s (bands at 680 k-points) on 16 vCPUs (AMD EPYC).", "r²SCAN single point with band energies (6 atoms, 968 k-points, bands at 17 k-points, spin-polarised): 12 s on 4 vCPUs (AMD EPYC).", "The learned potential PET-OMat, relaxations of the shaken end members, with the choice of their supercell (60 atoms): 1.9 min on 4 vCPUs (AMD EPYC).", "icet and the learned potential PET-OMat, search for a special quasirandom structure, and its relaxation to start DFT from (60 atoms): 58 s on 4 vCPUs (AMD EPYC).", "r²SCAN relaxation, unconverged, 3 runs (60 atoms, 48 k-points, spin-polarised): from 7.7 min (7 steps) to 9.6 min (6 steps) on 16 vCPUs (AMD EPYC), summing to 25 min.", "Together these used 10 vCPU-hours.", "Its runs, timed or not, include those on its pure end members."]}}